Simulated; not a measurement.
{"formula": "SrMnPoO6", "space_group": "P312", "property": "magnetic ordering temperature, exchange couplings and magnons", "method": {"name": "r²SCAN fit to collinear orders' energies, with a classical Monte Carlo", "program": "The DFT code and UppASD 6.0.2", "known_error": "On insulators in our tests, it came within a quarter of the measured ordering temperature for 8 of 17, and was mostly too high."}, "notes": ["These values belong to the calculated collinear order, which may well not be the real one, and another order would have others.", "The couplings are from the energies of collinear orders, with the relaxed crystal held. 16 runs were made, in cells of up to 36 atoms. The k-meshes have 18 to 48 points.", "The model leaves out anisotropy, which can hold a collinear order against a small gain.", "The Curie–Weiss temperature is much rougher than an ordering temperature, and can have the wrong sign where couplings compete.", "A coupling's neighbours are the number of such pairs that an atom of its first site has, on average.", "With the same couplings, quantum spins S would have mean-field and Curie–Weiss temperatures (S + 1)/S times as large as these classical ones.", "For Cr, Mn, Fe and Ni, r²SCAN's couplings are about 1.2 to 2.2 times too strong (judging by Alaei et al., arXiv:2504.15764). Classical spins order too low, which partly hides that in the temperature.", "The values leave out spin–orbit coupling.", "The remaining notes are on the crystal's structure and ground state.", "Nearly all the compounds of Po from which the hull is built are copies of like elements' compounds, so a missing competing phase is likelier than usual.", "r²SCAN can choose the wrong magnetic order, or give one to a crystal that really has none."], "caution": "Some of these results are doubtful; see the notes after them.", "values": {"neel_temperature_K": null, "mean_field_temperature_K": null, "curie_weiss_temperature_K": -58, "model_keeps_the_order": false, "magnon_bandwidth_meV": null, "mean_spins_with_what_they_induce_μB": {"Mn": 3.0}, "chief_couplings": [{"pair": "Mn–Mn", "distance_Å": 5.22, "neighbours": 6, "spins": "67% opposed", "J_meV": -2.36}, {"pair": "Mn–Mn", "distance_Å": 7.52, "neighbours": 6, "spins": "33% opposed", "J_meV": -0.05}, {"pair": "Mn–Mn", "distance_Å": 9.04, "neighbours": 6, "spins": "67% opposed", "J_meV": -0.09}]}, "structure": {"cell": {"a": 5.222, "c": 5.413}, "sites": [["Sr", "1a", 0, 0, 0], ["Mn", "1d", "1/3", "2/3", 0.5], ["Po", "1f", "2/3", "1/3", 0.5], ["O", "6l", 0.0213, 0.3877, 0.7038]], "relaxed_in": "r²SCAN", "starting_structure": "a guess, made by putting other elements into another crystal's structure, with its cell estimated from like compounds, by learned potentials and a fit to DFT's volumes"}, "ground_state": {"method": "r²SCAN", "program": "dft", "energy_above_hull_meV_per_atom": 35, "magnetic_order": "antiferromagnetic"}, "notes_on_the_results": {"notes": ["They are fitted to E = −Σ J e·e over pairs of unit vectors, so a positive J favours parallel spins. There are 5 couplings, out to 9.0 Å, which take in those of longer bonds. Of the couplings, 2 are too small to tell from none, and taken as none. The fit misses the energies by 0.07 meV per spin, where those energies span 10 meV per spin.", "All of one atom's couplings add up to: Mn +4.81 meV. In such a sum each counts as positive where it favours this order. In the model, parallel spins lie 9.9 meV per spin above this order, with the structure held.", "Cooled in UppASD, the model ends in a spiral or canted state, 1.0 meV per spin below this order. That gain is 29.9% of the cooled state's energy. In that state the Mn–Mn pairs at 5.22 Å that are parallel in this order have a mean cosine of −0.50, and the Mn–Mn pairs at 5.22 Å that are opposed in this order have a mean cosine of −0.50.", "In a classical Monte Carlo (UppASD) the cooled state orders at 10 K, against 27 K in mean field. Since that state isn't the collinear order that was calculated, neither of its temperatures is given as a value.", "The remaining notes are on the crystal's structure and ground state.", "A non-collinear magnetic order, of which none was calculated, is likely to be lower.", "Without a U, the gap in r²SCAN of a compound with moments on an open d shell can be several times too narrow."]}, "run_times": {"this_property": ["r²SCAN single point, 6 runs (18 atoms, spin-polarised): from 20 s to 70 s (both of those: 48 k-points) on 4 vCPUs (Intel Xeon), summing to 4.8 min.", "r²SCAN single point, 10 runs (36 atoms, spin-polarised): from 28 s (24 k-points) to 75 s (18 k-points) on 16 vCPUs, summing to 8.2 min.", "UppASD, classical Heisenberg Monte Carlo temperature scan with the model's ground state (2 spins and 18 couplings per cell, supercells of some thousands of spins): 20 s on 16 vCPUs (AMD EPYC).", "Together these used 2.6 vCPU-hours."]}}